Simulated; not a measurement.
{"formula": "TlPuO(AsO4)", "space_group": "C2/c", "property": "relaxed structure and formation energy", "method": {"name": "r²SCAN+U (U = 1 eV on Pu)", "program": "dft", "known_error": "On 18 oxides and halides of Np and Pu in our tests, each left out of the fit of its elements' energies, it missed measured formation enthalpies by 0.04 eV per atom on average, but, partly against estimated enthalpies, it put some halides 0.05 to 0.27 too low."}, "notes": ["A learned potential took the relaxation's first steps, and DFT finished it. No distortion of lower symmetry was looked for, except any that an order of spins or orbitals brings, so the crystal may be unstable against one.", "The values with spin–orbit coupling rest on a further run, with no atom moved and the spins started along c. All the others leave it out.", "The hull is built from a list of measured and predicted phases of these elements, in the same method. Most of those were relaxed by a learned potential and then loosely by DFT, which in a few left the potential's cell as it was.", "The energies of the metals with a U, and of O₂, F₂ and Cl₂, each have a shift that is fitted to measured formation enthalpies.", "The density takes Pu's mass number as 244.", "A label such as O1 counts that element's sites, in the structure's order.", "The formation energy is relative to hcp Tl, Pu's fitted energy, black As (not its usual form) and O₂'s fitted energy.", "Our list of phases has no other structure of this formula, so none was compared.", "The moments on plutonium are the spins alone, without the orbital moment, which opposes the spin and is usually as large or larger. The real moments on plutonium, and their order, may be quite different, or they may vanish.", "Plutonium has no stable isotope, so this crystal is radioactive.", "The formation energy isn't corrected for spin–orbit coupling.", "In our tests on NpO₂ and PuO₂, the gap in r²SCAN+U was 0.9 to 1.4 eV too narrow (against the measured gaps in McCleskey et al., J. Appl. Phys. 113, 013515, 2013).", "r²SCAN+U can choose the wrong magnetic order, or give one to a crystal that really has none."], "caution": "Some of these results are doubtful; see the notes after them.", "values": {"formation_energy_eV_per_atom": -2.154, "energy_above_hull_meV_per_atom": 38, "band_gap_eV": 1.45, "gap_is_direct": true, "least_direct_gap_eV": 1.45, "density_g_per_cm3": 7.47, "volume_Å3_per_atom": 16.78, "magnetic_order": "ferromagnetic", "kind_of_order_is_decided_in_this_method": false, "net_moment_μB_per_formula_unit": 4.0, "band_gap_with_spin_orbit_eV": 1.39, "dimensions_of_bonding": 3, "is_polar": false, "nearest_neighbours_Å": {"As–O": 1.69, "Pu–O": 2.1, "Tl–O": 2.64}, "neighbours": {"Tl": "7 O at 2.64 to 3.01 Å", "Pu": "6 O (2 at 2.10 and 4 at 2.32 Å) [PuO₆ octahedron, uneven bonds, angles 81 to 99°]", "As": "4 O (2 at 1.69 and 2 at 1.70 Å) [AsO₄ tetrahedron]", "O1": "2 Pu at 2.10 Å (143° apart) and 1 Tl at 2.64 Å", "O2": "1 As at 1.70 Å, 1 Pu at 2.32 Å and 2 Tl at 2.85 and 3.01 Å", "O3": "1 As at 1.69 Å, 1 Pu at 2.32 Å and 1 Tl at 2.93 Å"}, "shortest_distances_of_other_pairs_Å": {"Tl–Pu": 3.78, "Pu–Pu": 3.98}, "lowest_mixture_of_other_formulas": [{"formula": "TlAsO3", "space_group": "R-3", "share_of_atoms": 0.625, "formation_energy_eV_per_atom": -1.34, "structure_is_by_analogy": true}, {"formula": "PuO2", "space_group": "Fm-3m", "share_of_atoms": 0.375, "formation_energy_eV_per_atom": -3.613, "structure_is_from": "the Materials Project"}], "energy_above_that_mixture_meV_per_atom": 38}, "structure": {"cell": {"a": 7.509, "b": 10.021, "c": 7.969, "beta": 116.46}, "sites": [["Tl", "4e", 0, 0.3296, 0.25], ["Pu", "4a", 0, 0, 0], ["As", "4e", 0, 0.6888, 0.25], ["O", "4e", 0, 0.0664, 0.25], ["O", "8f", 0.0849, 0.2129, 0.6267], ["O", "8f", 0.1843, 0.411, 0.8983]], "relaxed_in": "r²SCAN+U (U = 1 eV on Pu)", "before_relaxation": {"source": "a calculated one from the Alexandria database", "space_group": "C2/c", "cell": {"a": 7.586, "b": 10.085, "c": 8.002, "beta": 115.57}, "sites": [["Tl", "4e", 0, 0.3305, 0.25], ["Pu", "4a", 0, 0, 0], ["As", "4e", 0, 0.6871, 0.25], ["O", "4e", 0, 0.0595, 0.25], ["O", "8f", 0.0831, 0.2134, 0.6213], ["O", "8f", 0.1853, 0.4153, 0.8949]]}}, "notes_on_the_results": {"notes": ["Through its 7 O, Tl shares edges with 2 Tl, 4 Pu and 1 As, and corners with 4 As. Through its 6 O, Pu shares edges with 4 Tl, and corners with 2 Pu (Pu–O–Pu 143°) and 4 As. Through its 4 O, As shares an edge with 1 Tl, and corners with 4 Tl and 4 Pu.", "The magnetic order is undecided, since the lowest states are too close to rank with confidence.", "Occupations of the f shells' natural orbitals, out of 1 for each spin, with U = 1 eV on Pu: Pu, majority 0.99 × 2, 0.98 × 2, 0.23, 0.15, 0.12 and minority 0.16, 0.09 × 2, 0.04 × 2, 0.02, 0.00. These 5f orbitals are found without spin–orbit coupling, which would mix them, so the real states are combinations of them.", "The electrons with a U may settle in several states, and this is the lowest that a search found in this cell.", "The band gap is direct, at the zone-boundary point k = (0.5, 0.5, 0). Both edges of the gap belong to the majority spin. The valence bands are as high at the zone-boundary point k = (0, 1, 0), to within 0.01 eV. Here k is in the reciprocal axes of the conventional cell."]}, "run_times": {"relaxation_and_ground_state": ["The learned potential PET-OMat, first guess at the structure, which DFT may not use (16 atoms): 7 s on 4 vCPUs (Intel Xeon).", "r²SCAN+U single point, 7 runs (16 atoms, spin-polarised): from 26 s (3×3×3 k-mesh, light settings) to 2.1 min (36 k-points) on 4 vCPUs (Intel Xeon), summing to 6.9 min.", "r²SCAN+U single point, 9 runs (spin-polarised, light settings): from 19 s (32 atoms, 24 k-points) to 3.8 min (64 atoms, 16 k-points) on 16 vCPUs (Intel Xeon), summing to 9.9 min.", "r²SCAN+U search for the lowest filling of the orbitals, 2 runs (16 atoms, 12 k-points, spin-polarised, light settings): 23 s to 1.9 min each on 4 vCPUs (Intel Xeon).", "r²SCAN+U relaxation, 4 runs (spin-polarised): from 1.8 min (16 atoms, 160 k-points, 2 steps) to 5.7 min (32 atoms, 90 k-points, 2 steps) on 16 vCPUs (Intel Xeon), summing to 11 min.", "r²SCAN+U single point with band energies, 2 runs (16 atoms, 180 k-points, spin-polarised): 75 s (bands at 83 k-points) and 99 s (bands at 40 k-points) on 16 vCPUs (Intel Xeon).", "r²SCAN+U single point with band energies (16 atoms, 24 k-points, bands at 16 k-points, spin-polarised): 84 s on 4 vCPUs (Intel Xeon).", "r²SCAN+U+SOC single point with band energies (16 atoms, 24 k-points, bands at 16 k-points): 5.4 min on 16 vCPUs (Intel Xeon).", "Together these used 8.6 vCPU-hours."]}}